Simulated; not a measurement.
{"formula": "Gd2MgCrO6", "space_group": "P-1", "property": "electric field gradients and quadrupole couplings", "method": {"name": "r²SCAN+U (U = 1 eV on Cr)", "program": "dft", "known_error": "In our tests on 74 crystals, none a known magnet or with a U, 83 quadrupole couplings lay typically 10% from the measured ones, but small ones can be far off, and in four salts with nearly degenerate d orbitals Fe's Mössbauer splittings were mostly 1.6 to 3 times too large."}, "notes": ["The gradients are for atoms at rest. Vzz is the tensor's principal value of largest size. A coupling is the size of eQVzz/h, for the isotope's tabulated quadrupole moment Q (Stone, IAEA, INDC(NDS)-0833, 2021). A site's number counts its element's sites in the structure's order.", "Spin–orbit coupling is left out, which can move the gradients at and beside Gd. In our tests it moved some heavy elements' by next to nothing, and Bi's in Bi₂Se₃ by over half.", "The gradient at Gd is less sure than the known error says: in our tests on three metals, Gd's was 0.4 to 1.6 times the measured one.", "The gradients are those of the magnetic state, whose order, uneven filling of the orbitals or slight distortion can give a site a gradient or an asymmetry that the structure's symmetry forbids. Where it makes a site's atoms differ, the largest is given. An NQR line leaves out the hyperfine field of that order, which would split it.", "The remaining notes are on the crystal's structure and ground state.", "In our tests on oxides, the gap in r²SCAN with a U missed measured ones by 0.5 eV on average, and was about as often too wide as too narrow.", "r²SCAN+U can choose the wrong magnetic order, or give one to a crystal that really has none."], "caution": "Some of these results are doubtful; see the notes after them.", "structure": {"cell": {"a": 5.345, "b": 5.385, "c": 5.399, "alpha": 119.4, "beta": 90.47, "gamma": 119.25}, "sites": [["Gd", "2i", 0.232, 0.4834, 0.7299], ["Mg", "1a", 0, 0, 0], ["Cr", "1f", 0.5, 0, 0.5], ["O", "2i", 0.198, 0.0002, 0.3187], ["O", "2i", 0.2023, 0.5088, 0.3125], ["O", "2i", 0.3638, 0.094, 0.8387]], "relaxed_in": "r²SCAN+U (U = 1 eV on Cr)", "starting_structure": "a calculated one from the Alexandria database"}, "values": {"sites": {"Gd": {"Vzz_1e21_V_per_m2": -16.2, "asymmetry": 0.52, "isotope": "155Gd", "quadrupole_coupling_size_MHz": 499, "highest_NQR_line_MHz": 260}, "Mg": {"Vzz_1e21_V_per_m2": 0.71, "asymmetry": 0.87, "Vzz_axis": "towards a neighbouring O", "isotope": "25Mg", "quadrupole_coupling_size_MHz": 3.42, "highest_NQR_line_MHz": 0.924}, "Cr": {"Vzz_1e21_V_per_m2": -9.28, "asymmetry": 0.1, "isotope": "53Cr", "quadrupole_coupling_size_MHz": 33.7, "highest_NQR_line_MHz": 16.9}, "O1": {"Vzz_1e21_V_per_m2": 2.35, "asymmetry": 0.71, "isotope": "17O", "quadrupole_coupling_size_MHz": 1.46, "highest_NQR_line_MHz": 0.404}, "O2": {"Vzz_1e21_V_per_m2": 2.73, "asymmetry": 0.42, "isotope": "17O", "quadrupole_coupling_size_MHz": 1.69, "highest_NQR_line_MHz": 0.491}, "O3": {"Vzz_1e21_V_per_m2": -3.67, "asymmetry": 0.57, "isotope": "17O", "quadrupole_coupling_size_MHz": 2.27, "highest_NQR_line_MHz": 0.645}}}, "ground_state": {"method": "r²SCAN+U", "program": "dft", "energy_above_hull_meV_per_atom": 32, "magnetic_order": "antiferromagnetic", "kind_of_order_is_decided_in_this_method": false}, "notes_on_the_results": {"notes": ["Where the asymmetry is near 1, Vzz's sign and axis say little.", "The remaining notes are on the crystal's structure and ground state.", "The magnetic order is undecided, since the lowest states are too close to rank with confidence.", "The gap depends on the order: in r²SCAN+U and on the same k-points, another state, with a net moment of 16.0 μB per formula unit, has a gap that is 0.31 eV narrower.", "The electrons with a U may settle in several states, and this is the lowest that a search found in this cell."]}, "run_times": {"this_property": ["r²SCAN+U single point with electric field gradients (20 atoms, 196 k-points, spin-polarised): 76 s on 16 vCPUs (Intel Xeon)."]}}